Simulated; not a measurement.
{"formula": "K2HgZn2Br6", "space_group": "P-1", "property": "orbital make-up of the electronic states", "method": {"name": "r²SCAN+rVV10, with Löwdin's projections of the states", "program": "our DFT code", "known_error": "In our tests on 61 crystals, our DFT code and VASP agreed within 0.05 eV on a centre and 1 point on a share nine times in ten, but another choice of orbitals often changes a share by 10 to 60% of itself, and typically moves a centre by 0.1 eV, or by 0.3 for an early metal's d and 0.7 for a metal's p."}, "notes": ["Our DFT code projects the states on free atoms' orbitals, made orthogonal by Löwdin's method, and our own script averages over energy, so counts and shares are approximate.", "A shell's centre is the mean energy of the middle 80% of its filled states, over all its element's atoms, and its marks are the means around their 10% and 90% points. Its count includes its share of the bonds, so a formally empty shell has one too.", "In our tests against measurement (in arXiv:1505.05245 and arXiv:2007.11150), r²SCAN put the d states of Zn and Cd 1.6 to 3.2 eV too high.", "Energies are from the valence-band top, and states are counted down to −17 eV. A shell may have gaps between its marks, so its centre is a mean and needn't be a level. Weight in a distant band can pull a mark far out, and the centre too.", "The shares of the highest filled and the lowest empty state are means over any states that are degenerate with them. Those within 0.3 eV can differ, since a flatter band nearby can outweigh that state.", "These states are calculated without spin–orbit coupling, which would split Br 4p and Hg 5d.", "The remaining notes are on the crystal's structure and ground state.", "The gap of a halide in r²SCAN+rVV10 is typically 25 to 35% too narrow, by our tests."], "caution": "Some of these results are doubtful; see the notes after them.", "values": {"filled_shells": {"K 3p": {"electrons_per_atom": 6.0, "centre_eV": -12.82, "lower_mark_eV": -12.9, "upper_mark_eV": -12.8}, "Hg 5d": {"electrons_per_atom": 10.0, "centre_eV": -4.38, "lower_mark_eV": -4.5, "upper_mark_eV": -4.3}, "Zn 3d": {"electrons_per_atom": 10.0, "centre_eV": -6.21, "lower_mark_eV": -6.3, "upper_mark_eV": -5.6}, "Br 4p": {"electrons_per_atom": 5.7, "centre_eV": -2.06, "lower_mark_eV": -4.1, "upper_mark_eV": -1.1}}, "shares_within_0.3_eV_of_the_valence_band_top_percent": {"Br 4p": 42, "the rest": 57}, "shares_within_0.3_eV_of_the_conduction_band_bottom_percent": {"Br 4p": 18, "the rest": 82}, "shares_of_the_highest_filled_state_percent": {"Br 4p": 49, "Zn 3d": 1, "the rest": 50}, "shares_of_the_lowest_empty_state_percent": {"Br 4p": 17, "the rest": 83}}, "structure": {"cell": {"a": 6.021, "b": 7.056, "c": 9.069, "alpha": 68.47, "beta": 91.34, "gamma": 86.13}, "sites": [["K", "2i", 0.222, 0.2307, 0.252], ["Hg", "1a", 0, 0, 0], ["Zn", "2i", 0.3473, 0.3567, 0.6501], ["Br", "2i", 0.2715, 0.4717, 0.8581], ["Br", "2i", 0.2406, 0.6233, 0.3852], ["Br", "2i", 0.2778, 0.0326, 0.6477]], "relaxed_in": "r²SCAN+rVV10", "starting_structure": "a calculated one from the Alexandria database"}, "ground_state": {"method": "r²SCAN+rVV10", "program": "our DFT code", "energy_above_hull_meV_per_atom": 61, "magnetic_order": "none"}, "notes_on_the_results": {"notes": ["The highest energy at which K 3p holds most of the states is −12.72 eV, and the next band begins 6.35 eV above that.", "The rest of the states lies in shells that aren't named, such as most elements' outer s, or in no orbital, as between the atoms. At the valence-band top and conduction-band bottom it is so large that the named shells are a poor description. Most metals' empty p shells aren't projected on, so their neighbours' counts and shares take in part of that weight.", "The remaining notes are on the crystal's structure and ground state.", "The crystal's relaxation moved far from the starting structure."]}, "run_times": {"this_property": ["Our DFT code, r²SCAN+rVV10 single point with density of states (11 atoms, 60 k-points, 630-point k-mesh for the density of states): 64 s on 16 vCPUs (Intel Xeon)."]}}